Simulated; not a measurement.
{"formula": "V5GeB2", "space_group": "I4/mcm", "property": "Bader charges", "method": {"name": "r²SCAN, with Bader's analysis of the density", "program": "our DFT code", "known_error": "In our tests on over 100 crystals, our DFT code's and VASP's mean charges of an element differed by 0.01 e in the median, and by about 0.3 e at most, in perchlorates, where our DFT code's match a calculation with all the electrons."}, "notes": ["Sites are numbered by element in the order of the structure's list, and are given only where an element's atoms differ by 0.05 e or more.", "A Bader charge is not an oxidation state: in a salt it's usually smaller, and in an alloy it also counts how the atoms share the space.", "Our own script averages the atoms' charges, and gives any maximum of the density on a bond between two like atoms of a non-metal or metalloid to those atoms.", "Electrons between the atoms, as in an electride, count as an atom's unless the density has a maximum there."], "values": {"mean_charges_e": {"V": 0.89, "Ge": -1.59, "B": -1.43}, "charges_of_unlike_sites_e": {"V1": 0.79, "V2": 0.91}, "mean_basin_volumes_Å3": {"V": 10.2, "Ge": 18.2, "B": 10.6}}, "structure": {"cell": {"a": 5.788, "c": 10.811}, "sites": [["V", "4c", 0, 0, 0], ["V", "16l", 0.1684, 0.6684, 0.1347], ["Ge", "4a", 0, 0, 0.25], ["B", "8h", 0.3839, 0.8839, 0]], "relaxed_in": "r²SCAN", "starting_structure": "a calculated one, made by putting other elements into a structure from the Materials Project or the Crystallography Open Database and relaxing it with the learned potential PET-OMat"}, "ground_state": {"method": "r²SCAN", "program": "our DFT code", "energy_above_hull_meV_per_atom": 0, "magnetic_order": "none"}, "run_times": {"this_property": ["Our DFT code, r²SCAN single point with Bader charges (16 atoms, 600 k-points): 52 s on 4 vCPUs (AMD EPYC)."]}}